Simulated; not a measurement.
{"formula": "K2ReCl6", "space_group": "Fm-3m", "property": "Bader charges", "method": {"name": "r²SCAN+rVV10, with Bader's analysis of the density", "program": "our DFT code", "known_error": "In our tests on over 100 crystals, our DFT code's and VASP's mean charges of an element differed by 0.01 e in the median, and by about 0.3 e at most, in perchlorates, where our DFT code's match a calculation with all the electrons."}, "notes": ["A Bader charge is not an oxidation state: in a salt it's usually smaller, and in an alloy it also counts how the atoms share the space.", "Our own script averages the atoms' charges, and gives any maximum of the density on a bond between two like atoms of a non-metal or metalloid to those atoms.", "The values leave out spin–orbit coupling.", "The remaining notes are on the crystal's structure and ground state.", "Without a U, the gap in r²SCAN+rVV10 of a compound with moments on an open d shell can be several times too narrow.", "The magnetic orders were compared without spin–orbit coupling, which is strong on Re, and can change which is lowest.", "r²SCAN+rVV10 can choose the wrong magnetic order, or give one to a crystal that really has none."], "structure": {"cell": {"a": 9.73}, "sites": [["K", "8c", 0.25, 0.25, 0.25], ["Re", "4a", 0, 0, 0], ["Cl", "24e", 0.2424, 0, 0]], "relaxed_in": "r²SCAN+rVV10", "starting_structure": "a measured one from the Crystallography Open Database"}, "values": {"mean_charges_e": {"K": 0.89, "Re": 1.81, "Cl": -0.6}, "mean_basin_volumes_Å3": {"K": 21.4, "Re": 13.1, "Cl": 29.0}}, "ground_state": {"method": "r²SCAN+rVV10", "program": "our DFT code", "energy_above_hull_meV_per_atom": 0, "magnetic_order": "antiferromagnetic"}, "run_times": {"this_property": ["Our DFT code, r²SCAN+rVV10 single point with Bader charges (18 atoms, 108 k-points, spin-polarised): 18 s on 16 vCPUs (AMD EPYC)."]}}